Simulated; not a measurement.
{"formula": "V6C2N", "space_group": "P-31m", "property": "electric field gradients and quadrupole couplings", "method": {"name": "r²SCAN", "program": "dft", "known_error": "In our tests on 74 crystals, 83 quadrupole couplings of various elements lay typically 10% from the measured ones, and within 25% four times in five, though small ones can be far off."}, "notes": ["The gradients are for atoms at rest. Vzz is the tensor's principal value of largest size. A coupling is the size of eQVzz/h, for the isotope's tabulated quadrupole moment Q (Stone, IAEA, INDC(NDS)-0833, 2021)."], "caution": "Some of these results are doubtful; see the notes after them.", "structure": {"cell": {"a": 4.961, "c": 4.477}, "sites": [["V", "6k", 0.3403, 0, 0.2589], ["C", "2c", "1/3", "2/3", 0], ["N", "1b", 0, 0, 0.5]], "relaxed_in": "r²SCAN", "starting_structure": "a calculated one, made by putting other elements into a structure from the Materials Project or the Crystallography Open Database and relaxing it with the learned potential PET-OMat"}, "values": {"sites": {"V": {"Vzz_1e21_V_per_m2": 3.94, "asymmetry": 0.81, "Vzz_axis": "at 72° to its shortest bond (to N)", "isotope": "51V", "quadrupole_coupling_size_MHz": 4.96, "highest_NQR_line_MHz": 0.988}, "C": {"Vzz_1e21_V_per_m2": 0.07, "asymmetry": 0.0}, "N": {"Vzz_1e21_V_per_m2": -0.13, "asymmetry": 0.0, "isotope": "14N", "quadrupole_coupling_size_MHz": 0.063, "highest_NQR_line_MHz": 0.047}}}, "ground_state": {"method": "r²SCAN", "program": "dft", "energy_above_hull_meV_per_atom": 0, "magnetic_order": "none"}, "notes_on_the_results": {"notes": ["By Löwdin's projections, V's d orbitals hold 3.90 electrons, and dxy + dx²−y² − (dxz + dyz)/2 − dz² is −0.11, with z along the axis of Vzz. These counts move charge from anions to cations, so they compare only between sites with like neighbours, and to about 0.03 electron. A positive imbalance makes Vzz more positive, but uneven p orbitals, which aren't counted, often outweigh it.", "At C and N, a coarser mesh of k-points may change the gradient by up to a quarter, or by 0.04 × 10²¹ V/m² where it is small.", "Where the asymmetry is near 1, Vzz's sign and axis say little."]}, "run_times": {"this_property": ["r²SCAN single point with electric field gradients, 2 runs (9 atoms): 7 s (2,366 k-points) and 14 s (5,202 k-points) on 16 vCPUs (AMD EPYC).", "r²SCAN single point (9 atoms, 1,100 k-points): 18 s on 4 vCPUs (AMD EPYC).", "Together these used 6.8 vCPU-minutes."]}}